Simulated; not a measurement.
{"formula": "Y2OBr3", "space_group": "C2/m", "property": "spin–orbit splittings at the band edges", "method": {"name": "r²SCAN with spin–orbit coupling", "program": "dft", "known_error": "In our tests on 11 semiconductors with no atom heavier than tellurium, r²SCAN's split-off energies were typically 5% under the measured ones (in Carrier and Wei, arXiv:cond-mat/0403409), while its gaps are usually too narrow, and its spin splittings have had only one test against measurement (Sakano et al., arXiv:1205.3005)."}, "notes": ["The bands, and so the gap, were made self-consistent with spin–orbit coupling, with no atom moved.", "The crystal has an inversion, which with time reversal keeps every level twofold, so no band's spins are split.", "Coordinates of k are in the reciprocal axes of the conventional cell.", "The remaining notes are on the crystal's structure and ground state.", "The gap of a halide in r²SCAN+rVV10 is typically 25 to 35% too narrow, by our tests."], "structure": {"cell": {"a": 16.691, "b": 3.913, "c": 10.774, "beta": 121.07}, "sites": [["Y", "4i", 0.0772, 0, 0.455], ["Y", "4i", 0.3694, 0, 0.2197], ["O", "4i", 0.0809, 0, 0.6683], ["Br", "4i", 0.1635, 0, 0.0137], ["Br", "4i", 0.2749, 0, 0.3838], ["Br", "4i", 0.4536, 0, 0.7677]], "relaxed_in": "r²SCAN+rVV10", "starting_structure": "a calculated one from the Alexandria database"}, "values": {"r²SCAN_gap_without_the_coupling_eV": 1.12, "r²SCAN_gap_with_the_coupling_eV": 1.12, "valence_top_at": "near k = (0.14, 0.47, −0.11)", "conduction_bottom_at": "near k = (0.08, 0, −0.17)", "valence_spin_splitting_meV": 0, "valence_spin_splitting_coefficient_α_eV_Å": 0, "conduction_spin_splitting_meV": 0, "conduction_spin_splitting_coefficient_α_eV_Å": 0}, "ground_state": {"method": "r²SCAN+rVV10", "program": "dft", "energy_above_hull_meV_per_atom": 11, "magnetic_order": "none"}, "notes_on_the_results": {"notes": ["Without the coupling, neither edge is a threefold level that lies clear of the other bands, so no split-off energy is given."]}, "run_times": {"this_property": ["r²SCAN single point, 2 runs (12 atoms): 8 s (36 k-points) and 17 s (144 k-points) on 4 vCPUs (Intel Xeon).", "r²SCAN single point with band energies (12 atoms, 36 k-points, bands at 60 k-points): 5 s on 16 vCPUs (AMD EPYC).", "r²SCAN single point with band energies (12 atoms, 36 k-points, bands at 19 k-points): 11 s on 4 vCPUs (Intel Xeon).", "r²SCAN+SOC single point with band energies (12 atoms, 36 k-points, with a search for the band edges over many further k-points): 10 s on 16 vCPUs (AMD EPYC).", "Together these used 6.4 vCPU-minutes."]}}